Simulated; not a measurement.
{"formula": "Tl5TaS4Cl2", "space_group": "Amm2", "property": "band gap", "method": {"name": "HSE06, without phonons or spin–orbit coupling, but for the values that name the coupling", "program": "dft", "known_error": "We have no test on such crystals, and in our tests on other compounds of early transition metals HSE06 was usually wider than the measured gap, mostly an edge of absorption, by 0.4 to 1.0 eV."}, "notes": ["HSE06's band edges were sought on its k-mesh, at points where the ground state's bands lie at or near their edges, and where its own levels pointed to a narrower gap. So a place that symmetry doesn't fix is usually taken from those bands, and is only rough.", "The change that spin–orbit coupling makes to the gap is from HSE06 made self-consistent with it.", "In our tests on five halides of Tl or Pb, HSE06's gap with the coupling was 0.4 to 1.0 eV narrower than the measured one.", "Coordinates of k are in the reciprocal axes of the conventional cell."], "structure": {"cell": {"a": 9.634, "b": 9.829, "c": 7.782}, "sites": [["Tl", "2a", 0, 0, 0], ["Tl", "8f", 0.2582, 0.1895, 0.4969], ["Ta", "2b", 0.5, 0, 0.9562], ["S", "4c", 0.3043, 0, 0.1196], ["S", "4e", 0.5, 0.19, 0.7894], ["Cl", "4d", 0, 0.2482, 0.7546]], "relaxed_in": "r²SCAN+rVV10", "starting_structure": "a calculated one from the Alexandria database"}, "values": {"band_gap_eV": 2.41, "gap_type": "indirect", "valence_top_at": "zone-boundary point k = (0.5, 1, 0)", "conduction_bottom_at": "near k = (0, 0, 0.75)", "least_direct_gap_eV": 2.51, "least_direct_gap_at": "zone-boundary point k = (0.5, 1, 0)", "band_gap_with_spin_orbit_eV": 2.1, "least_direct_gap_with_spin_orbit_eV": 2.34}, "ground_state": {"method": "r²SCAN+rVV10", "program": "dft", "energy_above_hull_meV_per_atom": 49, "band_gap_eV": 1.98, "band_gap_with_spin_orbit_eV": 1.68, "magnetic_order": "none"}, "run_times": {"this_property": ["HSE06 single point with band energies, 2 runs (12 atoms): 22 s (32 k-points, bands at 1 k-point) and 41 s (16 k-points, bands at 3 k-points) on 16 vCPUs (Intel Xeon).", "HSE06+SOC single point with band energies (12 atoms, 16 k-points, bands at 3 k-points): 70 s on 16 vCPUs (AMD EPYC).", "Together these used 35 vCPU-minutes."]}}